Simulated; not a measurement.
{"formula": "In3AlN4", "space_group": "Cm", "property": "point defect", "of": {"defect": "N vacancy", "site": ["N", "2a", 0.4326, 0, 0.0973]}, "method": {"name": "DD-RSH-CAM supercell at one k-point, with the atoms held where r²SCAN left them after a search in PBEsol, and corrected for its size", "program": "VASP 6.6.1, with our DFT code for the band gap and the permittivities, and pydefect 0.10.1 for the correction", "known_error": "Seven anion vacancies' levels were 0.2 eV from measured ones on average."}, "notes": ["A shallow level's depth isn't the hybrid's own, since the model takes its mass and permittivity from the study in r²SCAN."], "caution": "Some of these results are doubtful; see the notes after them.", "structure": {"cell": {"a": 12.596, "b": 3.421, "c": 5.952, "beta": 117.86}, "sites": [["In", "2a", 0, 0, 0], ["In", "2a", 0.2424, 0, 0.9055], ["In", "2a", 0.4867, 0, 0.4897], ["Al", "2a", 0.7442, 0, 0.4169], ["N", "2a", 0.1964, 0, 0.2227], ["N", "2a", 0.4326, 0, 0.0973], ["N", "2a", 0.6818, 0, 0.6555], ["N", "2a", 0.9157, 0, 0.5901]], "relaxed_in": "r²SCAN", "starting_structure": "an ordered model of a disordered alloy, made by putting other elements into a structure from the Materials Project or the Crystallography Open Database and relaxing it with the learned potential PET-OMat"}, "values": {"host_band_gap_eV": 1.53, "stable_charges": [1, 0], "further_charges_may_be_stable": true, "transition_levels": [{"charges": "+1/0", "above_valence_band_eV": 1.52, "below_conduction_band_eV": 0.01, "kind": "shallow donor"}]}, "ground_state": {"method": "r²SCAN", "program": "our DFT code", "energy_above_hull_meV_per_atom": 69, "magnetic_order": "none"}, "notes_on_the_results": {"notes": ["Charges from +3 to +1 were calculated, in a supercell of 72 atoms whose images lie 10.3 Å apart. There, at one mean-value k-point, away from Γ, VASP relaxed eight defect structures with PBEsol, and then, with r²SCAN, the best at each charge that the defect held. A relaxation stops, often at its first step in the second functional, once it is predicted to gain under 4 meV more in the first or 8 meV in the second, and that gain is counted. One that runs out of steps may have up to 50 meV left. The size correction (after Kumagai and Oba) uses a static permittivity of 11.2 to 12.2 by axis. Of three sites it is on the one that is lowest at a charge of +3, by 0.66 and 1.10 eV in PBEsol. Its other charges were started only there, and on another site its levels may differ. Of the four sites that N has, only three were calculated.", "VASP then ran DD-RSH-CAM on one of the defect's structures and on the perfect cell, with the atoms held. Those are the states that were stable in r²SCAN or might become so, and the hybrid hasn't tested any other charge. The valence-band top is the perfect cell's highest level, moved by r²SCAN's step from its k-point to the true top, and the gap of 1.5 eV is DD-RSH-CAM's by our DFT code. DD-RSH-CAM's share of exact exchange falls from 100% at short range to 15% at long range, which is the inverse of the crystal's electronic permittivity, and is half way between at 0.4 Å.", "As the Fermi level rises through the gap, the defect's charge goes from +1 to 0. (+1/0) is shallow: no supercell had that charge, and a hydrogen-like model with a calculated band mass of 0.13 free-electron masses binds it by roughly 0.013 eV. No negative state was found to be stable in the gap.", "Counting from the valence-band top, the study from r²SCAN's energies, in HSE06's gap of 1.4 eV, has (+1/0) shallow, about 0.013 eV from the conduction-band bottom by a hydrogen-like model.", "At a charge of +1, its 4 nearest In (at first 2.11 Å away) move about 0.05 Å inwards.", "No run was made at a charge of 0, so a deeper state there isn't ruled out. No run was made at a negative charge, since the search stops where PBEsol shows no level of the defect's own for more electrons, so such a state isn't ruled out.", "The remaining notes are on the crystal's structure and ground state.", "At its size, the gap in r²SCAN is typically 20 to 40% too narrow, by our tests, and can be under half the real one."]}, "run_times": {"this_property": ["Our DFT code, r²SCAN DFPT permittivity and Born charges with their ground state (8 atoms, 384 k-points, 384-point k-mesh for the density and further k-points of its own for the field's response): 72 s on 16 vCPUs (AMD EPYC).", "Our DFT code, RPA@r²SCAN dielectric matrix at one q-point with its ground state (8 atoms, 6 k-points, 1,018 empty bands, 150 eV screening cutoff): 17 s on 16 vCPUs (AMD EPYC).", "Our DFT code, DD-RSH-CAM single point (8 atoms, 135 k-points): 40 s on 16 vCPUs (AMD EPYC).", "Our DFT code, r²SCAN single point (8 atoms, 80 k-points): 5 s on 4 vCPUs (AMD EPYC).", "Our DFT code, HSE06 single point (8 atoms, 135 k-points): 39 s on 16 vCPUs (AMD EPYC).", "Our DFT code, r²SCAN single point with band energies (8 atoms, 225 k-points, bands at 4 k-points): 9 s on 4 vCPUs (AMD EPYC).", "Our DFT code, r²SCAN DFPT Γ-point phonons, permittivity and Born charges with their ground state (8 atoms, 384 k-points, 384-point k-mesh for the density and further k-points of its own for the field's response): 61 s on 16 vCPUs (AMD EPYC).", "pydefect, finite-size charge corrections, 10 runs: 2 to 3 s each on 4 vCPUs, summing to 22 s.", "Its runs, timed or not, include those on the perfect crystal, and the semilocal search for the defect's structures."]}}